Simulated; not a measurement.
{"formula": "CuBeAsO4", "space_group": "I-4", "property": "band gap", "method": {"name": "HSE06, without phonons or spin–orbit coupling, but for the values that name the coupling", "program": "dft", "known_error": "In our tests on 80 compounds of Cu or Ag, HSE06 missed the measured gap by 0.35 eV on average, and was usually too narrow."}, "notes": ["HSE06's band edges were sought on its k-mesh, at points where the ground state's bands lie at or near their edges, and where its own levels pointed to a narrower gap. So a place that symmetry doesn't fix is usually taken from those bands, and is only rough.", "Coordinates of k are in the reciprocal axes of the conventional cell.", "The remaining notes are on the crystal's structure and ground state.", "r²SCAN binds monovalent Cu in oxides too weakly against divalent Cu and the metal, by about 0.1 eV for each Cu atom in our test against measurement. So it makes Cu₂O unstable against CuO and Cu, though the real one is stable."], "structure": {"cell": {"a": 4.578, "c": 7.444}, "sites": [["Cu", "2a", 0, 0, 0], ["Be", "2c", 0, 0.5, 0.25], ["As", "2b", 0, 0, 0.5], ["O", "8g", 0.1673, 0.2592, 0.3737]], "relaxed_in": "r²SCAN", "starting_structure": "a calculated one from the Alexandria database"}, "values": {"band_gap_eV": 2.24, "gap_type": "indirect", "valence_top_at": "near k = (0.06, 0.68, 0.01)", "conduction_bottom_at": "Γ", "least_direct_gap_eV": 2.58, "least_direct_gap_at": "Γ", "band_gap_with_spin_orbit_eV": 2.2}, "ground_state": {"method": "r²SCAN", "program": "dft", "energy_above_hull_meV_per_atom": 51, "band_gap_eV": 0.55, "magnetic_order": "none"}, "notes_on_the_results": {"notes": ["The gap with spin–orbit coupling is HSE06's, less the 0.04 eV that the coupling takes from the gap in r²SCAN on this structure."]}, "run_times": {"this_property": ["HSE06 single point with band energies (7 atoms, 6×6×6 k-mesh, bands at 2 k-points): 9 s on 16 vCPUs (Intel Xeon).", "r²SCAN+SOC single point with band energies (7 atoms, 6×6×6 k-mesh, with a search for the band edges over many further k-points): 8 s on 16 vCPUs (Intel Xeon).", "Together these used 4.5 vCPU-minutes.", "Of these, the runs added for a study of the band edges with spin–orbit coupling (methods run: r²SCAN+SOC) used 2.1 vCPU-minutes.", "A calculation may also rest on runs that weren't added for it."]}}